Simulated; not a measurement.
{"formula": "Na2Pd2US4", "space_group": "C2/m", "property": "magnetic ground state among collinear orders", "method": {"name": "r²SCAN", "program": "dft", "known_error": "On compounds of Ce, Yb and the actinides in our tests, it told rightly whether a magnet has a net moment or is an antiferromagnet in 29 of 41, and gave moments to 30 of 43 that have no magnetic order. Its competing phases and elements may have used any of our builds. Put on one zero, their energies agreed within 0.13 meV per atom in nine of ten, but about one magnetic run in fifty ended in another state."}, "notes": ["The moments are spins alone, and a site's is that within a sphere whose radius is about 0.4 of its atom's shortest bond.", "A label such as S1 counts that element's sites, in the structure's order.", "The values with spin–orbit coupling rest on a further run, with no atom moved and the spins started along c. All the others leave it out. A small change in an actinide's spin doesn't show that the coupling matters little.", "A partly filled 5f shell has several states in r²SCAN, and a calculation can end in one that is up to 0.1 eV per atom above the lowest, with another gap and another ranking of the magnetic orders. In our tests, r²SCAN's volumes for metals with moments on uranium ran from 4% too small to 7% too large.", "The moments on uranium are the spins alone, without the orbital moment, which opposes the spin and is usually as large or larger. The real moments on uranium, and their order, may be quite different, and in many such metals they vanish.", "The fillings of the 5f orbitals in these states weren't compared, so some of the difference between them may not be a coupling of the spins.", "DFT can miss strong correlation in the 5f bands of uranium, so the real states at the Fermi level may be quite different.", "r²SCAN can give a metal moments that are too large, or that the real one lacks, and can choose the wrong order."], "caution": "Some of these results are doubtful; see the notes after them.", "structure": {"cell": {"a": 14.115, "b": 3.91, "c": 7.171, "beta": 111.92}, "sites": [["Na", "4i", 0.1332, 0, 0.5664], ["Pd", "4i", 0.3061, 0, 0.9607], ["U", "2a", 0, 0, 0], ["S", "4i", 0.1978, 0, 0.226], ["S", "4i", 0.4818, 0, 0.2436]], "relaxed_in": "r²SCAN", "starting_structure": "a calculated one from the Alexandria database"}, "values": {"magnetic_order": "antiferromagnetic", "kind_of_order_is_decided_in_this_method": true, "net_moment_μB_per_formula_unit": 0.0, "site_moments_μB": {"U": [1.35, -1.35], "S1": [0.04, -0.04]}, "with_spin_orbit": {"sizes_of_spin_moments_μB": {"U": 1.2}}, "without_it_on_the_same_k_points": {"sizes_of_spin_moments_μB": {"U": 1.35}}, "list_of_orders": [{"order": "spins opposed in all of the U–U pairs at 3.86 Å, half at 7.23 Å and half at 7.30 Å", "energy_meV_per_magnetic_atom": -57}, {"order": "the ground state's order (spins opposed in all of the U–U pairs at 3.86 Å, all at 7.23 Å and half at 7.30 Å)", "energy_meV_per_magnetic_atom": -44}, {"order": "spins opposed in all of the U–U pairs at 3.86 Å, none at 7.23 Å and half at 7.30 Å", "energy_meV_per_magnetic_atom": -41}, {"order": "spins opposed in none of the U–U pairs at 3.86 Å, all at 7.23 Å and none at 7.30 Å", "energy_meV_per_magnetic_atom": -1.4}, {"order": "parallel spins", "energy_meV_per_magnetic_atom": 0}]}, "ground_state": {"method": "r²SCAN", "program": "dft", "energy_above_hull_meV_per_atom": 94}, "notes_on_the_results": {"notes": ["By their coarse meshes of k-points, the list's energies can be several meV off.", "Spins are opposed in all of the U–U pairs at 3.91 Å. The spins form alternating (1 1 −1) layers, 3.4 Å apart.", "This is the lowest state found from eight collinear starts. The list's distances and energies, per U, are from rougher runs with fewer k-points, on the structure relaxed from parallel spins. With the two compared states relaxed and with the full k-points, this state lies 65 meV per U below parallel spins. The order that is lowest in the list ends 1.3 meV per U above this one. The list leaves out further states, from +3.0 up.", "The ground state's bands, in r²SCAN, touch or overlap only slightly, and that functional can close a real gap."]}}